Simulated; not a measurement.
{"formula": "GdBiO4", "space_group": "C2/c", "property": "electric field gradients and quadrupole couplings", "method": {"name": "r²SCAN", "program": "dft", "known_error": "In our tests on 74 crystals, none a known magnet or with a U, 83 quadrupole couplings lay typically 10% from the measured ones, but small ones can be far off, and in four salts with nearly degenerate d orbitals Fe's Mössbauer splittings were mostly 1.6 to 3 times too large."}, "notes": ["The gradients are for atoms at rest. Vzz is the tensor's principal value of largest size. A coupling is the size of eQVzz/h, for the isotope's tabulated quadrupole moment Q (Stone, IAEA, INDC(NDS)-0833, 2021, and for Bi arXiv:2503.19488). A site's number counts its element's sites in the structure's order. The gradients are calculated with harder PAW data than usual, which can change the gradients at elements other than Bi by about a tenth.", "Spin–orbit coupling is left out, which can move the gradients at and beside Gd and Bi. In our tests it moved some heavy elements' by next to nothing, and Bi's in Bi₂Se₃ by over half.", "The gradient at Gd is less sure than the known error says: in our tests on three metals, Gd's was 0.4 to 1.6 times the measured one.", "The gradients are those of the magnetic state, whose order, uneven filling of the orbitals or slight distortion can give a site a gradient or an asymmetry that the structure's symmetry forbids. Where it makes a site's atoms differ, the largest is given. An NQR line leaves out the hyperfine field of that order, which would split it.", "The remaining notes are on the crystal's structure and ground state.", "The gap in r²SCAN is typically 20 to 30% too narrow, by our tests.", "r²SCAN can choose the wrong magnetic order, or give one to a crystal that really has none."], "structure": {"cell": {"a": 7.266, "b": 11.217, "c": 5.268, "beta": 130.63}, "sites": [["Gd", "4e", 0, 0.1359, 0.25], ["Bi", "4e", 0, 0.6015, 0.25], ["O", "8f", 0.1711, 0.2831, 0.6674], ["O", "8f", 0.2429, 0.4719, 0.2311]], "relaxed_in": "r²SCAN", "starting_structure": "a guess, made by putting other elements into another crystal's structure, and relaxing or resizing it with learned potentials"}, "values": {"sites": {"Gd": {"Vzz_1e21_V_per_m2": -9.19, "asymmetry": 0.18, "isotope": "155Gd", "quadrupole_coupling_size_MHz": 282, "highest_NQR_line_MHz": 142}, "Bi": {"Vzz_1e21_V_per_m2": -18.9, "asymmetry": 0.13, "Vzz_axis": "at 46° to its shortest bond (to O)", "isotope": "209Bi", "quadrupole_coupling_size_MHz": 193, "highest_NQR_line_MHz": 32.2}, "O1": {"Vzz_1e21_V_per_m2": 13.1, "asymmetry": 0.1, "isotope": "17O", "quadrupole_coupling_size_MHz": 8.12, "highest_NQR_line_MHz": 2.43}, "O2": {"Vzz_1e21_V_per_m2": 9.19, "asymmetry": 0.79, "isotope": "17O", "quadrupole_coupling_size_MHz": 5.69, "highest_NQR_line_MHz": 1.56}}}, "ground_state": {"method": "r²SCAN", "program": "dft", "energy_above_hull_meV_per_atom": 6, "magnetic_order": "antiferromagnetic"}, "notes_on_the_results": {"notes": ["By Löwdin's projections, Bi's p orbital along the axis of Vzz holds 0.57 electrons, and the two across it 0.55 each on average. These counts move charge from anions to cations, so they compare only between sites with like neighbours, and to about 0.03 electron. In our tests an imbalance of under 0.2 electron followed the gradient poorly.", "The remaining notes are on the crystal's structure and ground state.", "The crystal lies 6 meV per atom above another structure of this formula, one built by analogy with a form of PrBiO₄, in space group P2_1/c."]}, "run_times": {"this_property": ["r²SCAN single point with electric field gradients (12 atoms, 224 k-points, spin-polarised, 800 eV cutoff): 69 s on 16 vCPUs (AMD EPYC).", "r²SCAN single point (12 atoms, 224 k-points, spin-polarised): 61 s on 16 vCPUs (AMD EPYC).", "Together these used 35 vCPU-minutes."]}}